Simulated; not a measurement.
{"formula": "Sr6La2Al5Ta3O24", "space_group": "R-3m", "property": "phonon spectrum", "method": {"name": "harmonic phonons by finite displacements in r²SCAN", "program": "Our DFT code for the forces and phonopy 4.13 for the interpolation, with our own scripts for the force constants and sums", "known_error": "In our tests of r²SCAN, 11 of 136 crystals with a measured structure had an imaginary mode, and in 7 crystals whose lowest mode was at 20i to 73i cm⁻¹, VASP's lay within 9 cm⁻¹ of it."}, "notes": ["The force constants are from frozen waves at 4 distinct wavevectors, on a superlattice that is at least 10 Å across.", "The LO–TO splitting is from Born charges and ε∞ found by perturbation theory in our DFT code with r²SCAN.", "The zone's boundary is listed only where a wave doubles the cell.", "The dispersion's lines are in the reciprocal axes of the conventional cell, and run from Γ up to the wave that doubles the primitive cell. A point with * is interpolated, which is least sure for the lowest branches, and can make a real mode imaginary. At ζ = 0 the longitudinal modes have their shift for that direction. Only the lowest and the highest modes are listed, and … stands for the rest.", "A negative frequency is an imaginary one.", "Wavevectors q are in the reciprocal axes of the conventional cell.", "The values leave out spin–orbit coupling.", "The remaining notes are on the crystal's structure and ground state.", "In a wide-gap oxide of Ti, V, Nb, Ta, Mo or W, the gap in r²SCAN is typically 0 to 15% below the measured edge of absorption, by our tests."], "caution": "Some of these results are doubtful; see the notes after them.", "structure": {"cell": {"a": 5.466, "c": 53.711}, "sites": [["Sr", "6c", 0, 0, 0.06], ["Sr", "6c", 0, 0, 0.1877], ["Sr", "6c", 0, 0, 0.437], ["La", "6c", 0, 0, 0.3145], ["Al", "3a", 0, 0, 0], ["Al", "6c", 0, 0, 0.1246], ["Al", "6c", 0, 0, 0.3737], ["Ta", "3b", 0, 0, 0.5], ["Ta", "6c", 0, 0, 0.2504], ["O", "18h", 0.1636, 0.8364, 0.1453], ["O", "18h", 0.1645, 0.8355, 0.6467], ["O", "18h", 0.1637, 0.8363, 0.8959], ["O", "18h", 0.1647, 0.8353, 0.3944]], "relaxed_in": "r²SCAN", "starting_structure": "a calculated one from the Materials Project"}, "values": {"has_imaginary_modes": true, "most_imaginary_frequency_cm-1": -83, "most_imaginary_at": "Γ", "highest_frequency_cm-1": 879, "optical_frequencies_at_gamma_cm-1": [-83, -39, -39, 64, 64, 67, 67, 92, 92, 102, 107, 107, 112, 121, 122, 122, 124, 127, 130, 130, 132, 132, 133, 133, 139, 140, 140, 144, 144, 148, 148, 153, 153, 163, 163, 165, 165, 167, 167, 168, 192, 202, 202, 204, 221, 245, 268, 269, 276, 276, 282, 282, 282, 282, 287, 293, 293, 328, 332, 332, 333, 333, 359, 379, 391, 391, 396, 396, 407, 417, 417, 427, 427, 431, 431, 446, 446, 447, 449, 449, 457, 457, 466, 466, 468, 470, 470, 474, 475, 479, 479, 525, 548, 555, 555, 555, 569, 573, 573, 588, 588, 636, 636, 637, 642, 642, 674, 674, 684, 684, 743, 747, 806, 813, 867, 874, 879], "frequencies_at_zone_boundary_cm-1": {"q = (0, 0, 3/2)": [-79, 36, 36, 37, 37, 53, 53, 68, 68, 68, 69, 81, 81, 82, 89, 89, 113, 113, 114, 122, 130, 130, 135, 136, 137, 137, 144, 145, 145, 145, 155, 155, 156, 156, 159, 159, 159, 159, 161, 166, 177, 183, 186, 186, 190, 191, 191, 246, 246, 276, 276, 281, 281, 282, 283, 283, 283, 287, 302, 302, 306, 306, 362, 362, 365, 368, 368, 368, 382, 411, 411, 417, 417, 419, 419, 428, 435, 435, 446, 446, 447, 447, 461, 461, 463, 463, 469, 471, 471, 471, 477, 479, 479, 521, 544, 549, 555, 560, 560, 565, 565, 579, 593, 593, 631, 631, 646, 646, 673, 673, 684, 684, 705, 743, 798, 806, 813, 867, 874, 879], "q = (0, 1/2, 1)": [79, 85, 89, 95, 96, 97, 100, 101, 103, 105, 109, 110, 113, 114, 119, 119, 123, 124, 128, 129, 133, 140, 141, 144, 149, 153, 157, 159, 162, 166, 170, 171, 177, 187, 189, 189, 197, 200, 207, 214, 220, 235, 241, 245, 246, 249, 256, 262, 268, 271, 281, 284, 289, 299, 307, 324, 327, 333, 337, 337, 340, 343, 353, 357, 359, 359, 367, 371, 375, 378, 380, 384, 387, 388, 390, 394, 399, 411, 421, 426, 444, 448, 452, 452, 466, 471, 479, 486, 491, 493, 500, 513, 523, 526, 534, 548, 555, 556, 574, 576, 578, 590, 600, 618, 625, 632, 636, 643, 666, 671, 683, 683, 705, 762, 774, 804, 816, 847, 852, 860], "q = (1/2, 0, 1/2)": [80, 89, 94, 95, 98, 98, 98, 102, 103, 107, 109, 110, 110, 113, 114, 119, 120, 122, 125, 128, 129, 134, 138, 146, 159, 159, 159, 163, 165, 168, 169, 178, 178, 186, 186, 186, 191, 200, 214, 217, 220, 226, 226, 233, 243, 262, 263, 265, 267, 274, 287, 294, 296, 302, 305, 306, 315, 324, 329, 346, 351, 355, 357, 357, 364, 365, 365, 370, 370, 374, 377, 380, 380, 383, 389, 397, 407, 419, 421, 426, 435, 440, 457, 459, 467, 471, 473, 486, 493, 494, 500, 513, 522, 525, 536, 547, 555, 562, 563, 576, 586, 588, 597, 624, 625, 627, 640, 642, 664, 670, 683, 684, 706, 762, 773, 804, 817, 847, 853, 860]}, "dispersion_cm-1": {"(ζ, 0, 0)": {"ζ = 0": [-83, -39, -39, 0, 0, 0, 64, 66, 67, 67, 92, 94, 102, 107, 107, 112, 121, 122, 122, 124, 127, "…", 806, 813, 867, 874, 879], "ζ = 3/4*": [37, 65, 67, 77, 82, 88, 91, 96, 99, 101, 104, 113, 116, 119, 120, "…", 810, 816, 855, 865, 873], "ζ = 3/2": [79, 85, 89, 95, 96, 97, 100, 101, 103, 105, 109, 110, 113, 114, 119, "…", 804, 816, 847, 852, 860]}, "(ζ, ζ, 0)": {"ζ = 0": [-83, -39, -39, 0, 0, 0, 64, 66, 67, 67, 92, 94, 102, 107, 107, 112, 121, 122, 122, 124, 127, "…", 806, 813, 867, 874, 879], "ζ = 1/3*": [77, 90, 90, 98, 105, 105, 107, 108, 111, 112, 113, 114, 117, 117, 120, "…", 772, 772, 820, 820, 843, 844, 844], "ζ = 1/2": [79, 85, 89, 95, 96, 97, 100, 101, 103, 105, 109, 110, 113, 114, 119, "…", 804, 816, 847, 852, 860]}, "(0, 0, ζ)": {"ζ = 0": [-83, -39, -39, 0, 0, 0, 64, 64, 67, 67, 92, 92, 102, 107, 107, 112, 121, 122, 122, 124, 127, 130, 130, 132, 132, "…", 806, 813, 867, 874, 879], "ζ = 3/4*": [-81, -14, -14, 19, 19, 35, 53, 53, 75, 75, 90, 90, 91, 95, 95, 99, 113, 113, 114, 123, 131, 131, 131, "…", 806, 813, 867, 874, 879], "ζ = 3/2": [-79, 36, 36, 37, 37, 53, 53, 68, 68, 68, 69, 81, 81, 82, 89, 89, 113, 113, 114, 122, 130, 130, 135, "…", 806, 813, 867, 874, 879]}}, "density_of_states": {"bin_width_cm-1": 50, "percent_of_modes": [0, 6, 15, 12, 6, 7, 7, 8, 8, 7, 5, 5, 5, 3, 1, 1, 2, 2], "percent_imaginary": 0.1}, "mean_frequency_cm-1": null, "zero_point_energy_meV_per_atom": null, "vibrational_entropy_J_per_K_mol_atoms": null, "isochoric_heat_capacity_J_per_K_mol_atoms": null}, "ground_state": {"method": "r²SCAN", "program": "our DFT code", "energy_above_hull_meV_per_atom": 9, "magnetic_order": "none"}, "notes_on_the_results": {"notes": ["There are imaginary modes at 2 of the 4 wavevectors that were calculated. The lowest calculated mode is 83i cm⁻¹ at Γ. It has 100% of its kinetic energy on O, and moves the atoms mostly perpendicular to c. O moves furthest. So the crystal would distort at 0 K, unless zero-point motion prevents it. Heat can make such a structure stable, which harmonic phonons can't show.", "The optical frequencies at Γ are without the shift of the longitudinal modes, which takes none above the highest.", "The sums over the modes don't count as values, since they need every mode to be real. With every imaginary mode, which is 0.1% of all, taken as a real one of the same size, the sums over the zone give a mean frequency of 354 cm⁻¹, a zero-point energy of 65.9 meV per atom, and at 298 K an entropy of 20.0 and a heat capacity of 19.1 J/(K·mol of atoms). The lowest gap in the spectrum runs from 685 to 705 cm⁻¹."]}, "run_times": {"this_property": ["Our DFT code, r²SCAN single point, 125 runs: from 18 s (40 atoms, 128 k-points) to 2.3 min (80 atoms, 64 k-points) on 16 vCPUs (AMD EPYC), summing to 3.3 h.", "Our DFT code, r²SCAN DFPT permittivity and Born charges with their ground state (40 atoms, 25 k-points, further k-points of its own for the field's response): 41 s on 16 vCPUs (AMD EPYC).", "phonopy, phonon spectrum and thermal properties from given force constants (40 atoms): 10 s on 4 vCPUs (AMD EPYC).", "phonopy, phonon density of states from given force constants (40 atoms): 4 s on 4 vCPUs (AMD EPYC).", "phonopy, phonon dispersion from given force constants (40 atoms): 2 s on 4 vCPUs (AMD EPYC).", "Together these used 53 vCPU-hours."]}}